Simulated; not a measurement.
{"formula": "GaAlN2", "space_group": "P3m1", "property": "barrier to an ion's migration", "of": {"ion": "N", "charge": -3, "mechanism": "vacancy", "path": "the easiest"}, "method": {"name": "r²SCAN in a supercell, on paths from nudged elastic bands in the learned potential PET-MAD", "program": "The DFT code, with UPET 0.3.1 and ASE 3.30 for the paths", "known_error": ""}, "notes": ["The barrier is the least energy, above the lowest form of one isolated vacancy, at which the hops that were found join into an endless path. The energy to make the vacancy, its binding to other defects, and zero-point motion are left out.", "The supercell has 72 atoms and repeats every 9.4 Å, with the crystal's lattice held. The vacancy is made by removing N³⁻, against a uniform background charge, so no polaron goes with it. A real vacancy may take a lower charge than that.", "The potential's own figures come from structures that the learned potential PET-MAD relaxed and DFT didn't. The potential was trained on r²SCAN, and has no notion of charge.", "An element's sites are numbered in the order in which the structure lists them.", "The search follows a limited number of forms and hops, and can miss a lower path.", "Fixed settings of the search for hops, unless a run says otherwise: BFGS relaxes the defect's forms to 0.015 eV/Å or for 150 steps, whichever comes first. Each hop is first relaxed halfway along, in up to 5 of the roomiest ways past the atoms in between. Only hops that may bear on a barrier, and a few more, get a band, by one of those ways. Another way gets one only if its middle lies below that band's top, so a lower way can be missed. A band starts with 5 to 9 images between its ends, and has springs of 1 eV/Å² and the improved tangent. FIRE moves it to 0.3 eV/Å or for 25 steps, and then, with its top image climbing and looser limits for the others, to 0.04 eV/Å or for 80 steps. A band that passes a resting place is split there. A top image that hasn't settled is then moved on its own, by BFGS. A hop is given up if its ends relax to other places, if over 0.12 eV/Å is left on its top image, or if an atom jumps over 2.2 Å between images. In a larger cell BFGS relaxes each form and saddle to 0.01 eV/Å or for 110 steps, with a saddle kept from moving along its unstable mode, or along its band if none is found. It counts as lost there if its fastest atom's distance to one of its 4 nearest neighbours changes by over 0.3 Å. Any band still running 120 minutes into the search is stopped, and so is any relaxation at 180 minutes.", "Fixed settings of the denser bands in PET-MAD: up to 12 hops that still have no saddle, and may decide the easiest path or the barrier that was asked for, get such bands from two starts, and keep the lower. Those have 7 to 35 images between their ends, whatever number the run has set, and springs of 5 eV/Å². FIRE moves them whole for up to 250 steps, and only then do their top images climb, by BFGS. They are given up 220 minutes into the search, and in this potential the search's other two limits on time are 180 minutes longer than usual.", "Fixed settings of DFT's correction of a hop: it takes up to 10 quasi-Newton steps, which start from the potential's force constants and move no atom over 0.2 Å. They end once the next is predicted to change the energy by under 0.02 eV, or 0.06 after the last that is allowed, and that change is added. A saddle whose first forces reach 0.15 eV/Å (rms) is also tested by a step off it, if any step is left.", "The remaining notes are on the crystal's structure and ground state.", "The gap in r²SCAN is typically 20 to 30% too narrow, by our tests."], "caution": "Some of these results are doubtful; see the notes after them.", "values": {"barrier_eV": 2.86, "path_crosses_the_crystal": "in the ab plane", "hops_calculated_in_DFT": [{"between": "N2 and N2", "length_Å": 3.14, "direction": "along a", "saddle_above_the_lowest_form_eV": 2.86}, {"between": "N2 and N1", "length_Å": 3.06, "saddle_above_the_lowest_form_eV": 3.59}], "neighbours_of_the_moving_ion": {"at_the_limiting_saddle": "1 Ga at 1.84 Å, 2 more Ga at 2.22 to 2.25 Å and 2 Al at 2.32 Å", "nearest_other_atom_there": "N at 2.59 Å", "nearest_Ga_there_had_they_not_moved": "1.59 Å", "nearest_Ga_when_it_is_on_its_lattice_site": "3 at 1.93 Å"}, "by_the_learned_potential_alone": {"barrier_without_size_correction_eV": 4.39, "energies_along_the_limiting_hop_without_size_correction_eV": [0.0, 1.19, 2.99, 4.39, 3.08, 1.23, 0.0], "limiting_hop_bows_by_Å": 0.5}}, "structure": {"cell": {"a": 3.143, "c": 5.093}, "sites": [["Ga", "1a", 0, 0, 0], ["Al", "1b", "1/3", "2/3", 0.498], ["N", "1a", 0, 0, 0.3851], ["N", "1b", "1/3", "2/3", 0.8698]], "relaxed_in": "r²SCAN", "starting_structure": "a calculated one from the Materials Project"}, "ground_state": {"method": "r²SCAN", "program": "dft", "energy_above_hull_meV_per_atom": 8, "magnetic_order": "none"}, "notes_on_the_results": {"notes": ["As the potential relaxes it in this supercell, without DFT, the vacancy is lowest at N2. It is 1.26 eV higher at N1.", "The barrier isn't corrected for the strain between the defect and its periodic copies, which is often worth 0.1 eV. The potential's correction, from a cell of 216 atoms (13.9 Å), wasn't applied, since the potential misses r²SCAN's energy for a form or saddle here by over 0.2 eV. With the larger cell's energies, the potential's own barrier would go from 4.39 to 4.19 eV. No elastic band was run there, and its forms and saddles were only relaxed again, so one of them may have turned into another. By a sum over point charges, the charge's interaction with its copies makes the barrier too high by about 2.1 eV divided by the static permittivity, which wasn't calculated.", "On the potential's vacancy and saddle, r²SCAN found forces of 0.64 eV/Å (rms). Relaxing them in r²SCAN moved atoms by up to 0.49 Å. That took 5 steps for the vacancy and 5 steps for the saddle.", "Of 6 candidate hops, the potential has a finished band for 4. The search dropped 2 of the 6 beforehand, for lying over about 8 eV halfway or for sliding to another resting place. With no correction for the cell's size, it has the limiting hop's top at 4.39 eV. The lowest hops that this calculation left to the potential are one from N1 to N1, of 3.14 Å along a, with its top at 6.02 eV; one from N2 to N1, of 3.19 Å, at 6.02 eV.", "Joining hops into one network in all three directions takes 3.59 eV, by a calculation that rests partly on structures which only the potential relaxed.", "The potential's own barrier is rough, as any over 3 eV is, since a potential learns few cells that are so squeezed.", "In the supercell the potential has 4.39 eV for the saddle that limits its own easiest path, and on the same structures, with no atom moved, a second potential, PET-OMat, has 3.69 eV."]}, "run_times": {"this_property": ["The learned potential PET-MAD, relaxations and nudged elastic bands for a vacancy's hops, then single points of the smaller cell in PET-OMat (71 atoms, at least 4 paths, minima and saddles relaxed again with 215 atoms): 7.4 min on 16 vCPUs (AMD EPYC).", "The learned potential PET-MAD, finite-difference Hessian to precondition DFT's steps, 3 runs (71 atoms): 55 to 98 s each on 4 vCPUs (AMD EPYC), summing to 4.1 min.", "r²SCAN single point, 2 runs (71 atoms, 1 k-point, charged cell): 17 s each on 4 vCPUs (AMD EPYC).", "r²SCAN single point, 17 runs (71 atoms, 1 k-point, charged cell): 13 to 18 s each on 4 vCPUs (AMD EPYC), summing to 4.4 min.", "Together these used 2.6 vCPU-hours."]}}